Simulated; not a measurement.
{"formula": "C8H10BaN2O7", "space_group": "C2/c", "property": "surface energy and band edges", "of": {"face": "(1 1 0)", "termination": "H, with BaHO at 0.17 Å beneath it as cut"}, "method": {"name": "r²SCAN+rVV10 on a slab, with HSE06 for the band edges that are marked so", "program": "dft", "known_error": "In our tests on ten faces, ionisation energies were on average 0.4 eV off in HSE06 and 0.8 in r²SCAN, and up to 1.1 and 1.7 too low (MgO), and seven faces' affinities 0.3 and 0.4 eV off on average, and up to 0.9 and 1.2; the surface energy is untested."}, "notes": ["The band edges are the crystal's own, and leave out the face's states in the gap.", "The cut breaks 6.5 Ba–O (2.77 to 3.02 Å) and 1.6 C–C (1.50 Å) bonds per nm², besides 1.6 H···O (1.84 Å) hydrogen bonds, for the two new faces together.", "The slab is bare and stoichiometric. A learned potential (PET-OMat) chose its cut and starting positions, from which r²SCAN+rVV10 relaxed it, with its middle held. A reconstruction may have been missed.", "The remaining notes are on the crystal's structure and ground state.", "The gap in r²SCAN+rVV10 is typically 20 to 30% too narrow, by our tests."], "caution": "Some of these results are doubtful; see the notes after them.", "values": {"surface_energy_J_per_m2": 0.63, "ionisation_energy_eV": 5.64, "electron_affinity_eV": 1.4, "ionisation_energy_hse06_eV": 6.35, "electron_affinity_hse06_eV": 0.95, "gap_at_face_eV": 3.7, "filled_surface_states_above_valence_top_eV": 0.53, "tensile_surface_stress_averaged_over_directions_N_per_m": 0.1, "outer_atoms_move_out_from_slab_middle_A": {"H": -0.03}}, "structure": {"cell": {"a": 4.565, "b": 13.162, "c": 17.715, "beta": 94.51}, "sites": [["Ba", "4e", 0, 0.075, 0.25], ["C", "8f", 0.0655, 0.4313, 0.1448], ["C", "8f", 0.0865, 0.2077, 0.0594], ["C", "8f", 0.1207, 0.3718, 0.4161], ["C", "8f", 0.2033, 0.3555, 0.9816], ["O", "4e", 0, 0.7257, 0.25], ["O", "8f", 0.0484, 0.1673, 0.3906], ["O", "8f", 0.0433, 0.4873, 0.8334], ["O", "8f", 0.1877, 0.1036, 0.8319], ["N", "8f", 0.0529, 0.3054, 0.0402], ["H", "8f", 0.0429, 0.3856, 0.938], ["H", "8f", 0.07, 0.2265, 0.7897], ["H", "8f", 0.1737, 0.0797, 0.9934], ["H", "8f", 0.2355, 0.4261, 0.4542], ["H", "8f", 0.2158, 0.1721, 0.6115]], "relaxed_in": "r²SCAN+rVV10", "starting_structure": "a measured one from the Crystallography Open Database", "slab": {"atoms": 280, "thickness_A": 21.5, "surface_cell": {"a": 6.97, "b": 17.71, "gamma": 88.5}}}, "ground_state": {"method": "r²SCAN+rVV10", "program": "dft", "energy_above_hull_meV_per_atom": 149, "magnetic_order": "none"}, "notes_on_the_results": {"notes": ["Relaxing moves H atoms by up to 2.5 Å, so the values are of a face that has rearranged, and may no longer end as it was cut.", "Another cut of this face, which the learned potential puts about as low or lower, wasn't calculated to the end or failed a check."]}, "run_times": {"this_property": ["The learned potential PET-OMat, first guess at the structure, which DFT may not use (56 atoms): 13 s on 4 vCPUs (Intel Xeon).", "The learned potential PET-OMat, screening and relaxations of candidate slabs, 6 runs: from 8 s (at most 128 atoms) to 19 min (at most 128 atoms, 4 faces) on 16 vCPUs, summing to 50 min.", "r²SCAN+rVV10 relaxation in a fixed cell, 6 runs (3 k-points, cell with vacuum): from 60 s (168 atoms, 11 steps) to 5.1 min (280 atoms, 10 steps) on 16 vCPUs, summing to 18 min.", "r²SCAN+rVV10 single point, 17 runs: from 11 s (56 atoms, 36 k-points) to 30 min (280 atoms, 32 k-points, cell with vacuum) on 16 vCPUs, summing to 64 min.", "r²SCAN+rVV10 single point with band energies, 5 runs: from 5 s (56 atoms, 12 k-points, bands at 1 k-point) to 4.0 min (280 atoms, 6 k-points, bands at 11 k-points, cell with vacuum) on 16 vCPUs, summing to 11 min.", "HSE06 single point with band energies (56 atoms, 12 k-points, bands at 3 k-points): 21 s on 16 vCPUs (AMD EPYC).", "HSE06 single point, 3 runs (168 atoms, 2 k-points, cell with vacuum): 1.9 to 2.2 min each on 16 vCPUs, summing to 6.1 min.", "Together these used 40 vCPU-hours.", "These runs were for 5 cuts of its faces together."]}}